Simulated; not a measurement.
{"material": "P6₃/mmc NiSb(10-10) on P4/mbm YB₄(110)", "family": "joints between two conductors", "design": {"substrate": "YB4", "film": "NiSb", "fit": 1}, "method": "One abrupt interface between two stoichiometric slabs in vacuum, at 0 K, with the film strained to the substrate. Indices are on the axes of each space group's standard setting. Each crystal was relaxed beforehand in r²SCAN+rVV10 in VASP. The learned potential PET-MAD ranked its faces and endings, and with D3 chose the arrangement, and but for magnetic metals and some other magnets set the film's thinning and inner displacements and each slab's far face, which DFT holds as they are. r²SCAN+rVV10 in our DFT code (PAW, 480 eV, dipole correction) relaxed up to 6 Å on each side of the interface, and the same atoms of each slab alone, for up to three pairs of endings. The values are those of the pair with the highest work of separation less the cost of its two cuts, which is the potential's less what the bare slabs gain in DFT.", "check_against_measurements": {"summary": "The works were compared with published values for 30 pairs. The 6 pairs of solid elements, whose values rest on estimated surface energies, were 0.27 J/m² off (root mean square), but the 24 of a metal on a carbide, nitride or boride, mostly measured as liquid drops and then raised by 28% (the median by which the solid metals' calculated surface energies exceed their liquids' measured surface tensions), were 1.3 J/m² too high on average, and their differences hardly beat predicting none (1.15 against 1.26 J/m²). The work functions of 41 faces, nearly all of elements, were 0.31 eV off, and 0.11 eV too low on average. Works between other compounds, and the distance, are unchecked. About a fifth of the library was added after this comparison: most of its magnets, ordered alloys and semimetals, every crystal of over 24 atoms, and those with Pr, Nd or a noble gas.", "properties": {"work of separation": {"bar": "missed, with an error in a change of 1.18 J/m², against a bar of 0.45 and 1.44 for predicting no change", "least_change_taken_as_resolved": "1.45 J/m²"}, "contact potential": {"bar": "missed, with an error in a change of 0.41 eV, against a bar of 0.30 and 0.82 for predicting no change", "least_change_taken_as_resolved": "0.45 eV"}}}, "warnings": ["Nothing tests how far the two crystals would react in time, or whether this interface could be grown. Other faces, endings or oxygen contents can give very different values."], "substrate": {"formula": "YB4", "space_group": "P4/mbm", "lattice_lengths_A": [7.096, 7.096, 4.013], "face": "(110)", "cells_in_the_ending": 1, "outer_planes_before_relaxing": "Y₂B₂, B at 0.9 Å, B₂ at 1.4 Å, YB₂ at 1.8 Å", "on_the_relaxed_bare_face": "each element's outermost atom lies at a depth of 0.0 Å for Y and 0.0 Å for B", "bare_work_function_eV": 2.97}, "film": {"formula": "NiSb", "space_group": "P6_3/mmc", "lattice_lengths_A": [3.915, 3.915, 5.102], "face": "(10-10)", "cells_in_the_ending": 1, "outer_planes_before_relaxing": "Sb, Ni₂ at 1.1 Å, Sb at 2.3 Å", "on_the_relaxed_bare_face": "each element's outermost atom lies at a depth of 0.0 Å for Sb and 1.1 Å for Ni", "note": "The lattice lengths are the unstrained crystal's, and the bare levels the strained film's.", "bare_work_function_eV": 4.75}, "fit": "2 cells of NiSb(10-10) on 1 of YB₄(110), with [1-210] along [001], in 40.3 Å² and 92 atoms; the film is strained by +2.5% and −1.7% in the plane and −0.1% along its normal", "values": {"work_of_separation_J_per_m2": 2.14, "shortest_distance_across_A": 2.25, "contact_potential_eV": 1.79}, "standard_errors": {}, "definitions": {"work_of_separation_J_per_m2": "The energy to part the interface into two relaxed slabs, with the film still strained.", "shortest_distance_across_A": "The shortest distance between an atom of the substrate and one of the film.", "contact_potential_eV": "The film's work function less the substrate's, on the bare faces that join."}, "search": ["the learned potential PET-MAD, with D3's dispersion, relaxed 32 placings of 2 pairs of endings, and has a work of separation of 2.40 J/m² for this one", "YB₄ ends, before relaxing and in one cell of its face, in Y₂B₂, B at 0.9 Å, B₂ at 1.4 Å, YB₂ at 1.8 Å", "NiSb ends, before relaxing and in one cell of its face, in Sb, Ni₂ at 1.1 Å, Sb at 2.3 Å"], "other_endings": ["in the same DFT with YB₄ ending in B, B₂ at 0.6 Å, YB₂ at 0.9 Å, B₄ at 1.6 Å, which ranks 0.40 J/m² behind: contact potential −0.13 eV and work of separation 1.75 J/m², with a bare work function of 4.88 eV for YB₄ and Sb–B nearest across (its joined cell's furthest atom, of Sb, moved 0.43 Å)"], "bonding": "shortest distance across 2.25 Å (Sb–B, the film's atom first); contacts within 1.17 times their covalent radii and 0.7 Å of both atoms' shortest: Sb–B 7.4 per nm² at 2.25–2.48 Å, Ni–Y 9.9 per nm² at 2.92–3.36 Å", "structure": {"cell_A": [[4.013, 0.0, 0.0], [0.0, 10.035, 0.0], [0.0, 0.0, 40.96]], "symbols": "B B B B B Y B B B B Y B B B B B Y Y B B B B B B B Y B B B B Y B B B B B Y Y B B B B B B B Y B B B B Y B B B B B Y Y B B Sb Ni Ni Sb Sb Ni Ni Sb Sb Ni Ni Sb Sb Ni Ni Sb Sb Ni Ni Sb Sb Ni Ni Sb Sb Ni Ni Sb Sb Ni Ni Sb", "substrate_atoms": 60, "positions_from_the_learned_potential_A": [[2.01, 7.52, 6.66], [2.0, 4.26, 6.82], [2.01, 0.76, 6.82], [2.01, 6.0, 7.1], [2.0, 9.05, 7.1], [4.01, 2.51, 7.08], [3.2, 4.96, 7.81], [0.81, 4.96, 7.81], [0.81, 0.06, 7.81], [3.2, 0.06, 7.81], [4.01, 7.53, 8.49], [2.0, 3.93, 8.57], [2.0, 1.08, 8.57], [2.0, 5.67, 8.92], [2.0, 9.38, 8.92], [2.0, 2.51, 9.5], [4.01, 4.34, 10.33], [4.01, 0.67, 10.33], [2.0, 6.65, 10.34], [2.01, 8.4, 10.34], [2.0, 2.51, 11.24], [2.01, 9.35, 11.78], [2.01, 5.71, 11.78], [2.01, 1.08, 12.17], [2.01, 3.94, 12.17], [0.0, 7.53, 12.18], [3.2, 0.0, 12.86], [0.82, 0.0, 12.86], [0.82, 5.02, 12.86], [3.2, 5.02, 12.86], [0.0, 2.51, 13.54], [2.01, 8.96, 13.55], [2.01, 6.09, 13.55], [2.01, 0.69, 13.93], [2.01, 4.33, 13.93], [2.01, 7.53, 14.49], [4.01, 9.36, 15.36], [0.0, 5.68, 15.36], [2.01, 1.64, 15.37], [2.01, 3.38, 15.37], [2.0, 7.53, 16.26], [2.01, 4.31, 16.8], [2.01, 0.71, 16.8], [2.01, 6.06, 17.16], [2.01, 8.99, 17.16], [0.0, 2.51, 17.25], [3.21, 5.0, 17.86], [0.81, 5.0, 17.86], [0.81, 0.02, 17.86], [3.21, 0.02, 17.86], [0.01, 7.52, 18.44], [2.01, 3.94, 18.6], [2.01, 1.07, 18.6], [2.01, 5.66, 18.94], [2.01, 9.4, 18.94], [2.02, 2.51, 19.5], [0.0, 4.54, 20.39], [0.0, 0.46, 20.4], [2.01, 6.73, 20.15], [2.01, 8.33, 20.14], [4.01, 10.03, 34.3], [2.0, 1.23, 33.18], [2.0, 8.8, 33.18], [4.01, 7.53, 32.28], [2.0, 0.0, 30.97], [4.01, 1.26, 29.91], [4.01, 8.77, 29.91], [2.0, 7.53, 28.81], [4.01, 0.0, 27.65], [2.0, 1.26, 26.56], [2.01, 8.79, 26.55], [4.01, 7.53, 25.49], [2.0, 0.04, 24.28], [4.01, 1.27, 23.13], [4.01, 8.8, 23.26], [2.01, 7.53, 22.27], [4.01, 5.02, 34.3], [2.0, 6.25, 33.18], [2.0, 3.78, 33.18], [4.01, 2.51, 32.28], [2.0, 5.02, 30.97], [4.01, 6.28, 29.91], [4.01, 3.76, 29.91], [2.0, 2.51, 28.81], [4.01, 5.02, 27.65], [2.0, 6.27, 26.55], [2.0, 3.76, 26.56], [4.01, 2.51, 25.44], [2.01, 4.97, 24.28], [4.01, 6.25, 23.26], [0.0, 3.75, 23.14], [2.01, 2.51, 21.93]], "relaxed_positions_A": [[2.01, 7.52, 6.66], [2.0, 4.26, 6.82], [2.01, 0.76, 6.82], [2.01, 6.0, 7.1], [2.0, 9.05, 7.1], [4.01, 2.51, 7.08], [3.2, 4.96, 7.81], [0.81, 4.96, 7.81], [0.81, 0.06, 7.81], [3.2, 0.06, 7.81], [4.01, 7.53, 8.49], [2.0, 3.93, 8.57], [2.0, 1.08, 8.57], [2.0, 5.67, 8.92], [2.0, 9.38, 8.92], [2.0, 2.51, 9.5], [4.01, 4.34, 10.33], [4.01, 0.67, 10.33], [2.0, 6.65, 10.34], [2.01, 8.4, 10.34], [2.0, 2.51, 11.24], [2.01, 9.35, 11.78], [2.01, 5.71, 11.78], [2.01, 1.08, 12.17], [2.01, 3.94, 12.17], [0.0, 7.53, 12.18], [3.2, 0.0, 12.86], [0.82, 0.0, 12.86], [0.82, 5.02, 12.86], [3.2, 5.02, 12.86], [0.0, 2.51, 13.54], [2.01, 8.96, 13.55], [2.01, 6.09, 13.55], [2.01, 0.69, 13.93], [2.01, 4.33, 13.93], [2.01, 7.53, 14.49], [4.01, 9.38, 15.38], [0.0, 5.67, 15.38], [2.01, 1.64, 15.37], [2.01, 3.38, 15.37], [2.01, 7.53, 16.25], [2.01, 4.31, 16.8], [2.01, 0.71, 16.8], [2.01, 6.07, 17.16], [2.01, 8.98, 17.16], [0.0, 2.51, 17.26], [3.2, 5.0, 17.86], [0.81, 5.0, 17.86], [0.81, 0.01, 17.86], [3.2, 0.01, 17.86], [0.0, 7.53, 18.43], [2.01, 3.94, 18.6], [2.01, 1.08, 18.6], [2.01, 5.66, 18.94], [2.01, 9.39, 18.94], [2.01, 2.51, 19.49], [0.0, 4.58, 20.4], [0.0, 0.44, 20.4], [2.01, 6.71, 20.17], [2.01, 8.34, 20.17], [4.01, 10.03, 34.37], [2.01, 1.23, 33.24], [2.01, 8.8, 33.24], [4.01, 7.52, 32.34], [2.01, -0.0, 31.03], [4.01, 1.26, 29.97], [4.01, 8.77, 29.98], [2.01, 7.53, 28.88], [4.01, -0.0, 27.72], [2.01, 1.26, 26.61], [2.01, 8.78, 26.61], [4.01, 7.53, 25.54], [2.01, 0.04, 24.32], [4.01, 1.27, 23.2], [4.01, 8.79, 23.32], [2.0, 7.53, 22.27], [4.01, 5.02, 34.37], [2.01, 6.25, 33.24], [2.01, 3.78, 33.24], [4.01, 2.51, 32.34], [2.01, 5.02, 31.03], [4.01, 6.28, 29.97], [4.01, 3.76, 29.98], [2.01, 2.51, 28.88], [4.01, 5.02, 27.72], [2.01, 6.27, 26.61], [2.01, 3.76, 26.61], [4.01, 2.51, 25.48], [2.01, 4.97, 24.32], [4.01, 6.26, 23.32], [-0.0, 3.75, 23.2], [2.01, 2.51, 21.97]], "largest_force_eV_per_A": 0.015}, "run_times": ["structure search with the learned potential PET-MAD and D3 (92 atoms): 219 s on 16 vCPUs (AMD EPYC).", "r²SCAN+rVV10 relaxation of a slab in our DFT code, 5 runs (32 to 92 atoms): 26 to 119 s each on 16 vCPUs (AMD EPYC).", "r²SCAN+rVV10 single point of a slab in our DFT code, 5 runs (32 to 92 atoms): 29 to 135 s each on 16 vCPUs (AMD EPYC)."]}